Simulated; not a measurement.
{"formula": "Mo2Te3Se", "space_group": "P-6m2", "property": "phonon spectrum", "method": {"name": "harmonic phonons by finite displacements in r²SCAN+rVV10", "program": "The DFT code for the forces and phonopy 4.13 for the interpolation, with our own scripts for the force constants and sums", "known_error": "In our tests of r²SCAN on insulators without moments, the highest optical frequency at Γ, without any longitudinal shift, was typically 1.3% from the measured one (91 crystals) and the entropy at 298 K 1.2% (62), with nine in ten within about 6 and 4%, but one soft polar mode was 30% too low."}, "notes": ["The force constants are from frozen waves at 4 distinct wavevectors, on a superlattice that is at least 6 Å across.", "The LO–TO splitting is from Born charges and ε∞ found by perturbation theory with r²SCAN.", "The sums over the modes are given whether or not the crystal survives to each temperature, and leave out anharmonicity and thermal expansion.", "An instability between the calculated wavevectors could be missed, as could a weak one to a uniform strain.", "The Debye temperature is that of a Debye spectrum with the same mean frequency, and can lie far from the usual one, which rests on the sound waves.", "The dispersion's lines are in the reciprocal axes of the conventional cell, and run from Γ up to the wave that doubles the primitive cell. A point with * is interpolated, which is least sure for the lowest branches, and can make a real mode imaginary. At ζ = 0 the longitudinal modes have their shift for that direction. On a superlattice under 10 Å across, a low mode with * can be off by half or more, as one was in our test of HfVGe.", "The values leave out spin–orbit coupling."], "caution": "Some of these results are doubtful; see the notes after them.", "structure": {"cell": {"a": 3.479, "c": 27.843}, "sites": [["Mo", "1a", 0, 0, 0], ["Mo", "1b", 0, 0, 0.5], ["Mo", "2h", "1/3", "2/3", 0.2429], ["Te", "2g", 0, 0, 0.1776], ["Te", "2g", 0, 0, 0.3082], ["Te", "2h", "1/3", "2/3", 0.4347], ["Se", "2h", "1/3", "2/3", 0.0576]], "relaxed_in": "r²SCAN+rVV10", "starting_structure": "a calculated one from the Alexandria database"}, "values": {"has_imaginary_modes": null, "highest_frequency_cm-1": 334, "optical_frequencies_at_gamma_cm-1": [16, 16, 18, 18, 24, 24, 26, 27, 39, 120, 120, 120, 120, 121, 121, 158, 158, 175, 176, 178, 241, 241, 241, 241, 241, 241, 241, 264, 264, 293, 295, 295, 334], "frequencies_at_zone_boundary_cm-1": {"A": [8, 8, 10, 10, 14, 15, 22, 22, 22, 22, 33, 37, 120, 120, 120, 120, 121, 121, 158, 158, 175, 176, 178, 241, 241, 241, 241, 241, 241, 241, 264, 264, 295, 295, 295, 334], "M": [81, 82, 84, 100, 102, 104, 105, 109, 113, 115, 120, 135, 136, 136, 154, 156, 158, 161, 167, 171, 171, 172, 185, 199, 239, 239, 239, 246, 246, 246, 253, 263, 263, 263, 264, 266], "L": [81, 82, 84, 100, 102, 104, 105, 110, 112, 115, 120, 135, 136, 136, 154, 156, 158, 161, 167, 171, 171, 172, 185, 199, 239, 239, 239, 246, 246, 246, 253, 263, 263, 263, 264, 266]}, "dispersion_cm-1": {"(ζ, 0, 0)": {"ζ = 0": [0, 0, 0, 16, 16, 18, 18, 24, 24, 26, 27, 39, 120, 120, 120, 120, 121, 121, 158, 158, 175, 176, 178, 241, 241, 241, 241, 241, 241, 248, 264, 265, 293, 295, 295, 334], "ζ = 1/4*": [56, 58, 60, 70, 70, 71, 71, 72, 89, 90, 91, 109, 127, 128, 129, 145, 146, 148, 163, 163, 163, 164, 176, 217, 240, 240, 240, 251, 251, 252, 259, 271, 277, 278, 278, 301], "ζ = 1/2": [81, 82, 84, 100, 102, 104, 105, 109, 113, 115, 120, 135, 136, 136, 154, 156, 158, 161, 167, 171, 171, 172, 185, 199, 239, 239, 239, 246, 246, 246, 253, 263, 263, 263, 264, 266]}, "(ζ, ζ, 0)": {"ζ = 0": [0, 0, 0, 16, 16, 18, 18, 24, 24, 26, 27, 39, 120, 120, 120, 120, 121, 121, 158, 158, 175, 176, 178, 241, 241, 241, 241, 241, 241, 248, 264, 265, 293, 295, 295, 334], "ζ = 1/3*": [96, 96, 96, 115, 115, 116, 121, 122, 123, 124, 148, 148, 148, 149, 152, 153, 154, 154, 157, 157, 157, 178, 180, 182, 235, 235, 235, 245, 248, 248, 248, 254, 260, 260, 260, 268], "ζ = 1/2": [81, 82, 84, 100, 102, 104, 105, 109, 113, 115, 120, 135, 136, 136, 154, 156, 158, 161, 167, 171, 171, 172, 185, 199, 239, 239, 239, 246, 246, 246, 253, 263, 263, 263, 264, 266]}, "(0, 0, ζ)": {"ζ = 0": [0, 0, 0, 16, 16, 18, 18, 24, 24, 26, 27, 39, 120, 120, 120, 120, 121, 121, 158, 158, 175, 176, 178, 241, 241, 241, 241, 241, 241, 241, 264, 264, 295, 295, 295, 334], "ζ = 1/4*": [5, 5, 7, 13, 13, 20, 20, 21, 24, 24, 31, 38, 120, 120, 120, 120, 121, 121, 158, 158, 175, 176, 178, 241, 241, 241, 241, 241, 241, 241, 264, 264, 295, 295, 295, 334], "ζ = 1/2": [8, 8, 10, 10, 14, 15, 22, 22, 22, 22, 33, 37, 120, 120, 120, 120, 121, 121, 158, 158, 175, 176, 178, 241, 241, 241, 241, 241, 241, 241, 264, 264, 295, 295, 295, 334]}}, "density_of_states": {"bin_width_cm-1": 20, "percent_of_modes": [0, 1, 3, 5, 10, 11, 8, 12, 12, 3, 1, 7, 13, 11, 2, 0, 0]}, "mean_frequency_cm-1": 169, "mean_frequency_by_element_cm-1": {"Mo": 210, "Te": 139, "Se": 175}, "debye_temperature_of_the_mean_frequency_K": 323, "widest_gap_cm-1": 0, "zero_point_energy_meV_per_atom": 31.4, "vibrational_free_energy_meV_per_atom": {"50 K": 31, "100 K": 27, "200 K": 8, "298 K": -22, "600 K": -156, "1000 K": -394}, "vibrational_entropy_J_per_K_mol_atoms": {"50 K": 3.5, "100 K": 11.3, "200 K": 24.6, "298 K": 33.6, "600 K": 50.5, "1000 K": 63.1}, "isochoric_heat_capacity_J_per_K_mol_atoms": {"50 K": 7.1, "100 K": 15.6, "200 K": 21.8, "298 K": 23.4, "600 K": 24.5, "1000 K": 24.8}, "isochoric_specific_heat_at_298_K_J_per_g_K": 0.215, "mean_on_site_force_constant_N_per_m": {"Mo": 282, "Te": 168, "Se": 160}, "rms_displacement_along_one_axis_at_298_K_Å": null, "rms_displacement_along_one_axis_at_0_K_Å": null, "rms_displacement_by_axis_at_298_K_Å": null}, "ground_state": {"method": "r²SCAN+rVV10", "program": "dft", "energy_above_hull_meV_per_atom": 23, "magnetic_order": "none"}, "notes_on_the_results": {"notes": ["The optical frequencies at Γ are without the shift of the longitudinal modes, which takes none above the highest.", "The zone's boundary is listed only where a wave doubles the cell. The softest mode there has 73% of its kinetic energy on Te and 27% on Mo, and moves the atoms mostly perpendicular to c.", "The spectrum has no gap wider than 6 cm⁻¹.", "A mode at Γ or on the zone's boundary is too soft, beside the calculation's noise, to be sure of its frequency or that it's real, so the displacements are unsettled and may be far off, and the sums at 50 to 200 K are less sure than the rest.", "The remaining notes are on the crystal's structure and ground state.", "The crystal's relaxation began in space group P3m1 with 12 atoms in the primitive cell, and ended within 0.03 Å of the higher symmetry of space group P-6m2.", "In r²SCAN+rVV10, a gap as narrow as this crystal's is often half the real one, or less."]}, "run_times": {"this_property": ["r²SCAN+rVV10 single point (12 atoms, 288 k-points): 52 s on 4 vCPUs (Intel Xeon).", "r²SCAN+rVV10 single point, 44 runs: from 27 s (12 atoms, 288 k-points) to 2.5 min (24 atoms, 144 k-points) on 16 vCPUs, summing to 52 min.", "r²SCAN DFPT permittivity and Born charges with their ground state (12 atoms, 242 k-points, 648-point k-mesh for the density and further k-points of its own for the field's response): 2.3 min on 16 vCPUs (Intel Xeon).", "phonopy, phonon spectrum and thermal properties from given force constants (12 atoms): 2 s on 4 vCPUs (AMD EPYC).", "phonopy, phonon density of states from given force constants (12 atoms): 1 s on 4 vCPUs (AMD EPYC).", "phonopy, phonon dispersion from given force constants (12 atoms): 1 s on 4 vCPUs (AMD EPYC).", "Together these used 15 vCPU-hours."]}}